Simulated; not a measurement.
{"subject": "Diffusion of one Cu adatom on Fe(100)", "series": ["Adatoms on Fe(100), in which the adatom changes", "Cu adatoms on metals' bcc (100) faces, in which the substrate's metal changes"], "method": {"RPBE": "Plane-wave PAW in the DFT code, with a cutoff of 420 eV (the middle of a smooth one), 3 × 3 k-points centred on Γ, Gaussian smearing of 0.15 eV extrapolated to zero, and a dipole correction. Spin is collinear, with a free moment. Each site and saddle is converged to 0.03 eV/Å on DFT's own forces, and each saddle's DFT curvature along its path is negative or nearly zero, unless a doubt says otherwise. Forces had an SCF tolerance of 1e-6 eV an atom, which is looser than the default. Each energy had the default, and the program's search for lower electronic states. In a magnetic slab that search keeps the order of the slab's moments.", "r²SCAN+rVV10": "Converged in the same way at its own lattice constant (-0.2%), with a cutoff of 510 eV. Its points began at RPBE's, and it had no search of its own for other sites or paths.", "search": "The learned potential PET-OMat-S v1.0.0, corrected to this case's 20 RPBE points, proposed the structures. From 5 unlike places it found 1 site and traced 1 path between sites, and 2 exchanges with one surface atom, of which DFT followed the lowest if it came within about 0.6 eV of the hops. Every energy here is DFT's, but which sites a saddle joins, and the stability of each point in other directions, rest on that corrected potential.", "left_out": "The energies have no zero-point or thermal part, and no spin–orbit coupling. The cell is neutral, and the surface has no defects but those named."}, "known_errors": ["Against 87 measured barriers on flat faces, mostly of metals, r²SCAN+rVV10's median error is 26% (0.08 eV), more often too high than too low, which misses our mark of 20%. Between cases that share an adatom or a substrate and differ by over 0.1 eV, it has the right order in 169 of 186 pairs, with a mean error of 47% of the mean difference. The measurements have errors too, and those of different laboratories sometimes differ severalfold. On the 67 that all three have, the median errors are 25% in r²SCAN+rVV10, 26% in PBEsol and 19% in RPBE.", "Against 26 measured adsorption energies of metal atoms, nearly all on metals, r²SCAN+rVV10's median error is 26% (0.53 eV; always guessing the measured median gives 15%), and it binds too strongly in 21. That misses our mark of 10%.", "A harder search from other starts, begun on another potential, was made for 24 random cases of this sort. It changed none of 31 barriers by over 0.03 eV, and 2 more had a value in only one of the searches. Rearranged structures are only met by chance, and it met one over 0.1 eV below the usual search's lowest in 1 of those cases. In one its lowest site was 1.6 eV (20%) higher.", "In 15 random cases on flat metals, two more layers with a finer k-mesh and more vacuum changed barriers by a mean of 0.01 eV (2% of their mean size) and at most 0.03 eV, and adsorption energies by a mean of 0.04 eV (1% or less of their mean size) and at most 0.14 eV. In 1 case the larger cell gave no barrier. In one more the two cells' lowest sites were unlike structures, 2.8 eV apart.", "In 11 random cases on flat metals, a wider cell changed barriers by a mean of 0.01 eV (3% of their mean size) and at most 0.07 eV, and adsorption energies by a mean of 0.04 eV (1% of their mean size) and at most 0.11 eV. In one more the two cells' lowest sites were unlike structures, 1.1 eV apart."], "meanings": "An adsorption energy is from the clean slab and the free atom, and is negative where the atom binds. A barrier for hopping is the highest saddle on the lowest route that was found from the adatom's lowest site to a copy of it, less that site's energy. A structure counts as rearranged, and not as a site, if an atom of the slab has left its place, or if the adatom lies over 2 Å below where it would touch the slab from above (by covalent radii). In an exchange the adatom takes a surface atom's place, and that atom becomes the adatom. Its barrier also counts from the lowest site.", "energies_eV": {"barrier for hopping, in the easiest direction": {"RPBE": 0.485, "r²SCAN+rVV10": 0.649}, "barrier for exchange with a surface atom": {"RPBE": 0.639, "r²SCAN+rVV10": 0.833}, "adsorption energy": {"RPBE": -2.734, "r²SCAN+rVV10": -3.48}}, "rates_per_second": {"about": "At 25, 100, 250 and 400 °C, for crossing one copy of that saddle from the site that its barrier counts from, by transition-state theory with no tunnelling or recrossing. Every method takes RPBE's prefactors, which treat the adatom alone, on a held slab, as a quantum harmonic oscillator. The prefactors haven't been checked against measurements, and an error of 0.1 eV in a barrier changes a rate 49-fold at 25 °C and 5.6-fold at 400 °C.", "hopping, in the easiest direction": {"prefactor": "2.7e12, 2.7e12, 2.7e12, 2.7e12 (from vibrations of 3.0, 3.0 and 4.1 THz at the site, and 3.0 and 4.7 THz across the saddle)", "RPBE": "1.7e4, 7.7e5, 5.8e7, 6.4e8", "r²SCAN+rVV10": "2.9e1, 4.7e3, 1.5e6, 3.8e7"}, "exchange with a surface atom": {"prefactor": "2.7e12, 2.7e12, 2.7e12, 2.7e12 (assumed to be that for hopping in the easiest direction, so these rates may be tenfold off or more)", "RPBE": "4.3e1, 6.4e3, 1.9e6, 4.5e7", "r²SCAN+rVV10": "2.3e-2, 1.5e1, 2.6e4, 1.6e6"}}, "routes_in_RPBE": {"barrier for hopping, in the easiest direction": "Routes of this height span the whole plane. On the corrected potential one of them has 1 move, of 2.9 Å, and advances by (0.0, -2.9) Å.", "barrier for exchange with a surface atom": "On the corrected potential the Fe atom that is pushed out ends 4.1 Å from where the adatom was."}, "sites_and_saddles_in_RPBE": {"lowest site": {"place": "a fourfold hollow", "nearest_neighbours_A": "4 Fe at 2.53", "height_over_the_clean_slab's_outermost_atom_A": 1.63, "most_displaced_atom_of_the_slab": "Fe, by 0.07 Å", "adatom's_Bader_charge_e": -0.27, "adatom's_Hirshfeld_moment_muB_along_the_top_layer's": 0.2, "change_in_the_work_function_eV": 0.06, "atoms_around_the_adatom_A": "Cu 0.00 0.00 0.00; Fe -1.39 1.39 -1.59; Fe 1.39 1.39 -1.59; Fe 1.39 -1.39 -1.59; Fe -1.39 -1.39 -1.59; Fe 0.00 0.00 -3.08; Fe 0.00 2.85 -3.06; Fe -2.85 0.00 -3.06; Fe 2.85 0.00 -3.06; Fe 0.00 -2.85 -3.06"}, "saddle of the hop": {"energy_over_the_lowest_site_eV": 0.485, "place": "a bridge", "nearest_neighbours_A": "1 Fe at 2.40, 1 Fe at 2.42", "height_over_the_clean_slab's_outermost_atom_A": 1.98, "most_displaced_atom_of_the_slab": "Fe, by 0.13 Å", "adatom's_Bader_charge_e": -0.22, "adatom's_Hirshfeld_moment_muB_along_the_top_layer's": 0.13, "change_in_the_work_function_eV": 0.01, "adatom's_rough_share_of_the_motion_along_the_path": 0.96, "atoms_around_the_adatom_A": "Cu 0.00 0.00 0.00; Fe -1.38 0.00 -1.97; Fe 1.42 0.00 -1.95; Fe -1.37 2.74 -1.95; Fe -1.37 -2.74 -1.95; Fe 1.42 2.74 -1.95; Fe 1.42 -2.74 -1.95; Fe 0.03 1.42 -3.45; Fe 0.03 -1.42 -3.45"}, "saddle of the exchange": {"energy_over_the_lowest_site_eV": 0.639, "nearest_neighbours_A": "1 Fe at 2.43, 1 Fe at 2.45, 2 Fe at 2.48, 1 Fe at 2.88", "height_over_the_clean_slab's_outermost_atom_A": 0.84, "most_displaced_atom_of_the_slab": "Fe, by 1.43 Å, with its neighbours 1 Fe at 2.35, 2 Fe at 2.40, 1 Cu at 2.45, 1 Fe at 2.67 Å", "adatom's_Bader_charge_e": -0.3, "adatom's_Hirshfeld_moment_muB_along_the_top_layer's": 0.18, "change_in_the_work_function_eV": 0.13, "adatom's_rough_share_of_the_motion_along_the_path": 0.4, "atoms_around_the_adatom_A": "Cu 0.00 0.00 0.00; Fe 0.57 0.57 -2.29; Fe -1.73 -1.73 -0.15; Fe 2.17 -0.87 -0.83; Fe -0.87 2.17 -0.82; Fe 1.95 1.95 -0.84; Fe 0.51 -2.21 -2.15; Fe -2.22 0.51 -2.15; Fe -0.85 -0.85 -3.78; Fe -2.29 -2.28 -2.36; Fe -0.85 -3.86 -0.80; Fe -3.86 -0.84 -0.80; Fe 3.45 0.60 -2.28; Fe 0.60 3.45 -2.28"}, "end of the exchange": {"nearest_neighbours_A": "1 Fe at 2.44, 1 Fe at 2.51, 2 Fe at 2.53, 1 Fe at 2.57, 2 Fe at 2.77", "height_over_the_clean_slab's_outermost_atom_A": 0.11, "most_displaced_atom_of_the_slab": "Fe, by 2.44 Å, with its neighbours 1 Fe at 2.38, 2 Fe at 2.41, 1 Cu at 2.44, 1 Fe at 2.73 Å", "place": "in the place of the atom that it pushed out", "adatom's_Bader_charge_e": -0.24, "adatom's_Hirshfeld_moment_muB_along_the_top_layer's": 0.12, "change_in_the_work_function_eV": 0.01, "atoms_around_the_adatom_A": "Cu 0.00 0.00 0.00; Fe -1.50 -1.49 1.22; Fe 1.39 1.39 -1.56; Fe 1.38 -1.47 -1.53; Fe -1.47 1.38 -1.53; Fe -1.47 -1.47 -1.52; Fe 2.77 -0.03 -0.12; Fe -0.03 2.77 -0.12; Fe -0.08 -2.94 -0.08; Fe -2.94 -0.08 -0.08; Fe -0.05 -0.05 -3.03; Fe 2.80 2.80 -0.14; Fe 2.79 -2.90 -0.13; Fe -2.90 2.79 -0.13; Fe -2.91 -2.91 -0.08; Fe 2.81 -0.05 -3.02; Fe -0.05 2.81 -3.02; Fe -0.05 -2.90 -3.00; Fe -2.90 -0.05 -3.00"}}, "clean_surface": {"work_function_eV": {"RPBE": 3.71, "r²SCAN+rVV10": 3.82}, "top_layer's_d_band_centre_from_the_Fermi_level_eV": {"RPBE": {"Fe": -1.15}}, "largest_Hirshfeld_moment_of_an_atom_muB": {"RPBE": 3.12, "r²SCAN+rVV10": 3.29}}, "free_atom": {"moment_muB": {"RPBE": 1.0, "r²SCAN+rVV10": 1.0}}, "run_times": ["r²SCAN+rVV10 relaxation of a bulk metal in the DFT code (1 atoms): 10 s on 8 vCPUs (AMD EPYC).", "r²SCAN+rVV10 relaxation of a clean slab (96 atoms): 678 s on 16 vCPUs (AMD EPYC).", "RPBE relaxation of a bulk metal in the DFT code (1 atoms): 7 s on 8 vCPUs (AMD EPYC).", "RPBE relaxation of a clean slab, 2 runs (96 atoms): 72 to 321 s each on 16 vCPUs (AMD EPYC).", "search for sites and paths on the learned potential PET-OMat-S v1.0.0 (97 atoms): 109 s on 8 vCPUs (AMD EPYC).", "RPBE single points that steer the search in the DFT code, 6 runs (97 atoms): 208 to 398 s each on 16 vCPUs (AMD EPYC, AMD EPYC 9755, Intel Xeon).", "search for sites and paths on the learned potential PET-OMat-S v1.0.0, corrected to the DFT points so far, 3 runs (97 atoms): 101 to 246 s each on 8 vCPUs (AMD EPYC).", "RPBE points that settle a minimum, and its search for lower states, in the DFT code, 2 runs (97 atoms): 526 to 536 s each on 16 vCPUs (AMD EPYC, Intel Xeon).", "RPBE points that settle a saddle, and its search for lower states, in the DFT code, 2 runs (97 atoms): 625 to 653 s each on 16 vCPUs (AMD EPYC, Intel Xeon).", "RPBE single point of a clean slab, with the search for lower states, in the DFT code (96 atoms): 370 s on 16 vCPUs (AMD EPYC).", "RPBE states of a free atom in the DFT code (1 atoms): 11 s on 8 vCPUs (AMD EPYC).", "RPBE single points for the adatom's vibrations in the DFT code, 2 runs (97 atoms): 664 to 688 s each on 16 vCPUs (Intel Xeon 6975P-C).", "r²SCAN+rVV10 single point of a clean slab, with the search for lower states, in the DFT code (96 atoms): 722 s on 16 vCPUs (AMD EPYC).", "r²SCAN+rVV10 states of a free atom in the DFT code (1 atoms): 30 s on 8 vCPUs (AMD EPYC).", "r²SCAN+rVV10 points that settle a minimum, and its search for lower states, in the DFT code (97 atoms): 565 s on 32 vCPUs (AMD EPYC).", "r²SCAN+rVV10 points that settle a saddle, and its search for lower states, in the DFT code, 2 runs (97 atoms): 442 to 684 s each on 32 vCPUs (AMD EPYC)."]}